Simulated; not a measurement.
{"formula": "La3Se2S", "space_group": "P-3m1", "property": "Bader charges", "method": {"name": "r²SCAN+rVV10, with Bader's analysis of the density", "program": "our DFT code", "known_error": "In our tests on over 100 crystals, our DFT code's and VASP's mean charges of an element differed by 0.01 e in the median, and by about 0.3 e at most, in perchlorates, where our DFT code's match a calculation with all the electrons."}, "notes": ["A Bader charge is not an oxidation state: in a salt it's usually smaller, and in an alloy it also counts how the atoms share the space.", "Our own script averages the atoms' charges, and gives any maximum of the density on a bond between two like atoms of a non-metal or metalloid to those atoms.", "Electrons between the atoms, as in an electride, count as an atom's unless the density has a maximum there."], "structure": {"cell": {"a": 4.251, "c": 10.393}, "sites": [["La", "1a", 0, 0, 0], ["La", "2d", "1/3", "2/3", 0.3446], ["Se", "2d", "1/3", "2/3", 0.829], ["S", "1b", 0, 0, 0.5]], "relaxed_in": "r²SCAN+rVV10", "starting_structure": "a calculated one from the Open Quantum Materials Database"}, "values": {"mean_charges_e": {"La": 1.55, "Se": -1.52, "S": -1.6}, "mean_basin_volumes_Å3": {"La": 23.2, "Se": 32.4, "S": 28.3}}, "ground_state": {"method": "r²SCAN+rVV10", "program": "our DFT code", "energy_above_hull_meV_per_atom": 3, "magnetic_order": "none"}, "run_times": {"this_property": ["Our DFT code, r²SCAN+rVV10 single point with Bader charges (6 atoms, 576 k-points): 20 s on 4 vCPUs (AMD EPYC)."]}}